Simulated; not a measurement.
{"formula": "CaPb2As2", "space_group": "R-3m", "property": "relaxed structure and formation energy", "method": {"name": "r²SCAN+rVV10", "program": "dft", "known_error": "On layered crystals in our tests, it missed measured formation enthalpies by 0.08 eV per atom and volumes by 1.9% on average. Its competing phases and elements may have used any of our builds. Put on one zero, their energies agreed within 0.13 meV per atom in nine of ten, but about one magnetic run in fifty ended in another state."}, "notes": ["A learned potential took the relaxation's first steps, and DFT finished it. No distortion of lower symmetry was looked for, except any that an order of spins or orbitals brings, so the crystal may be unstable against one.", "The values with spin–orbit coupling rest on a further run, with no atom moved. All the others leave it out. In our tests on four compounds of Pb, formation energies lay 0.12 eV per atom below measured enthalpies on average without the coupling, and 0.03 below with it.", "The hull is built from a list of measured and predicted phases of these elements, in the same method. Most of those were relaxed by a learned potential and then loosely by DFT, which in a few left the potential's cell as it was.", "Without spin–orbit coupling, which lowers free atoms of Tl, Pb, Bi and Po, the cohesive energy is too high.", "The formation energy is relative to fcc Ca, fcc Pb and grey As.", "Our list of phases has no other structure of this formula, so none was compared.", "Its two gaps alone don't show whether spin–orbit coupling has inverted the bands."], "caution": "Some of these results are doubtful; see the notes after them.", "structure": {"cell": {"a": 4.215, "c": 27.706}, "sites": [["Ca", "3a", 0, 0, 0], ["Pb", "6c", 0, 0, 0.2164], ["As", "6c", 0, 0, 0.3971]], "relaxed_in": "r²SCAN+rVV10", "before_relaxation": {"source": "a calculated one from the Alexandria database", "space_group": "R-3m", "cell": {"a": 4.265, "c": 28.244}, "sites": [["Ca", "3a", 0, 0, 0], ["Pb", "6c", 0, 0, 0.2178], ["As", "6c", 0, 0, 0.396]]}}, "values": {"formation_energy_eV_per_atom": -0.652, "energy_above_hull_meV_per_atom": 0, "cohesive_energy_eV_per_atom": 3.56, "band_gap_eV": 0.0, "states_at_fermi_level_per_eV_per_atom": 0.018, "unenhanced_sommerfeld_coefficient_mJ_per_K2_per_mol_of_atoms": 0.04, "density_g_per_cm3": 7.06, "volume_Å3_per_atom": 28.42, "magnetic_order": "none", "formation_energy_with_spin_orbit_eV_per_atom": -0.613, "band_gap_with_spin_orbit_eV": 0.06, "dimensions_of_bonding": 2, "is_polar": false, "nearest_neighbours_Å": {"Pb–As": 2.84, "Ca–As": 3.01}, "neighbours": {"Ca": "6 As at 3.01 Å [CaAs₆ octahedron]", "Pb": "3 As at 2.84 Å and 3 Pb at 3.68 Å", "As": "3 Pb at 2.84 Å and 3 Ca at 3.01 Å"}, "lowest_mixture_of_other_formulas": [{"formula": "Pb3As2", "space_group": "R-3m", "share_of_atoms": 0.5, "formation_energy_eV_per_atom": -0.105, "structure_is_from": "Alexandria"}, {"formula": "CaAs", "space_group": "P-62m", "share_of_atoms": 0.4, "formation_energy_eV_per_atom": -1.292, "structure_is_from": "the Materials Project"}, {"formula": "Pb", "share_of_atoms": 0.1}], "energy_above_that_mixture_meV_per_atom": -83}, "notes_on_the_results": {"notes": ["The states at the Fermi level are averaged over about 0.1 eV. The mesh of k-points doesn't resolve so few, so they and the Sommerfeld coefficient are only rough.", "Through its 6 As, Ca shares edges with 6 Ca and 6 Pb, and corners with 6 Pb. Through its 3 As, Pb shares edges with 3 Ca, and corners with 3 Ca and 6 Pb (Pb–As–Pb 96°).", "The strongest bonds, judged by their lengths, form layers, and the shortest contact between those is Pb–Pb at 3.68 Å.", "The relaxed crystal is itself among the listed phases, one from Alexandria.", "No moments survive from a start with parallel spins.", "It has no gap, as the valence and conduction bands overlap, by at least 0.06 eV.", "Its bands, in r²SCAN+rVV10, touch or overlap only slightly, and that functional can close a real gap."]}, "run_times": {"relaxation_and_ground_state": ["The learned potential PET-MAD, first guess at the structure, which DFT may not use (5 atoms): 9 s on 4 vCPUs (AMD EPYC).", "r²SCAN+rVV10 single point, 3 runs (5 atoms): from 6 s (338 k-points, light settings) to 17 s (338 k-points, spin-polarised, light settings) on 4 vCPUs (Intel Xeon), summing to 32 s.", "r²SCAN+rVV10 relaxation (5 atoms, 121 k-points, 7 steps): 10 s on 4 vCPUs (Intel Xeon).", "r²SCAN+rVV10 relaxation, 2 runs (5 atoms): 8 s (338 k-points, 6 steps) and 17 s (722 k-points, 5 steps) on 16 vCPUs (Intel Xeon).", "r²SCAN+rVV10 single point with band energies, 2 runs (5 atoms, 392 k-points): 10 s (bands at 596 k-points) and 13 s (bands at 180 k-points) on 16 vCPUs (Intel Xeon).", "r²SCAN+rVV10 single point with band energies, 2 runs (5 atoms, 392 k-points): 11 s (bands at 22 k-points) and 11 s (bands at 11 k-points) on 4 vCPUs (Intel Xeon).", "r²SCAN+rVV10 single point with density of states (5 atoms, 196 k-points, 1,568-point k-mesh for the density of states): 23 s on 4 vCPUs (Intel Xeon).", "r²SCAN+rVV10+SOC single point with density of states (5 atoms, 196 k-points, 1,568-point k-mesh for the density of states): 36 s on 16 vCPUs (Intel Xeon).", "r²SCAN+rVV10+SOC single point with band energies, 2 runs (5 atoms, 196 k-points): 7 s (bands at 12 k-points) and 21 s (with a search for the band edges over many further k-points) on 16 vCPUs (Intel Xeon).", "Together these used 36 vCPU-minutes."]}}